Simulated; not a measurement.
{"formula": "Sc4Mg3Au", "space_group": "P4/mmm", "property": "optical response and colour of a metal", "method": {"name": "r²SCAN", "program": "dft", "known_error": "In our tests on 21 metals, its reflectance near 633 nm missed the measured one by 4 percentage points in the median, but by 19 to 28 in copper, TiN and AuAl₂, and in an earlier test by 38 in VN."}, "notes": ["The spectrum is that of independent particles, without local fields or spin–orbit coupling. The free electrons' damping isn't calculated, but taken as 0.1 eV. The transitions between bands are smeared by 0.1 eV, and their lifetimes, which would smooth peaks and dips, are left out.", "A reflectance is a flat surface's at normal incidence, and the colour is that of its mirror reflection in daylight. They and ε are means over polarisations. The film is free-standing and has that mean ε, and the sunlight is AM1.5G. The sphere is far smaller than the wavelength, and a value for a range is a mean over photon energy.", "These are the figures of the magnetic order that is given, and can change much with that order. The plasma energy and colour can be far off if the moments are false.", "The lowest plasmon is taken as the first energy at which ε₁ rises through zero with an ε₂ under 2, or under 5 if that zero is sharp. The strongest peak of energy loss can lie far higher. Over 8 eV ε₁ often grazes zero, so the plasmon can be many eV wide, and another zero could have counted. Its energy hasn't been tested against measurement."], "caution": "The crystal's structure or ground state is in some doubt; see the notes after the results.", "values": {"unscreened_plasma_energy_of_free_electrons_eV": 3.55, "least_unscreened_plasma_energy_over_polarisations_eV": 3.16, "polarisation_of_plasmon_and_onset": "across c", "lowest_plasmon_eV": 12.02, "interband_onset_eV": null, "reflectance_percent": {"450 nm": 53, "550 nm": 54, "633 nm": 54, "650 nm": 54}, "permittivity_at_633_nm": {"ε1": -3.0, "ε2": 16}, "interband_ε2": {"0.5 eV": 42, "0.75 eV": 31, "1 eV": 20, "1.25 eV": 18, "1.5 eV": 19, "2 eV": 16, "3 eV": 7.2, "5 eV": 8.3}, "plasmonic_quality_−ε1/ε2_at_633_nm": 0.19, "colour_CIELAB": {"L*": 78, "a*": 0, "b*": 1, "C*": 1}, "sunlight_absorbed_by_an_opaque_piece_percent": 43, "daylight_through_a_10_nm_film_percent": 31, "width_of_hyperbolic_range_eV": 0.0, "absorption_of_a_small_sphere_in_water_um2_per_um3": {"400 to 700 nm": 25, "700 to 1350 nm": 7.5}, "mean_interband_ε2_from_800_to_2500_nm": 24}, "structure": {"cell": {"a": 3.523, "c": 14.222}, "sites": [["Sc", "2g", 0, 0, 0.132], ["Sc", "2g", 0, 0, 0.3895], ["Mg", "1c", 0.5, 0.5, 0], ["Mg", "2h", 0.5, 0.5, 0.2584], ["Au", "1d", 0.5, 0.5, 0.5]], "relaxed_in": "r²SCAN", "starting_structure": "a calculated one from the Alexandria database"}, "ground_state": {"method": "r²SCAN", "program": "dft", "energy_above_hull_meV_per_atom": 38, "magnetic_order": "antiferromagnetic", "kind_of_order_is_decided_in_this_method": false}, "notes_on_the_results": {"notes": ["The free electrons' plasma energy is 3.55 eV (3.7 across c and 3.2 along c). The plasmon is given for light polarised across c, where the crystal conducts best. That polarisation's ε₁ first rises through zero at 3.71 eV, but with an ε₂ of 5.5 that is too damped to count as a plasmon. The lowest zero that is sharp, or has little loss, is the plasmon at 12.02 eV.", "Up to 8 eV, the mean ε₂ of the transitions between bands has a local peak of 9.3 at 5.5 eV. For light polarised across c, the ε₂ of the transitions between bands is already over 1 at 0.3 eV, the lowest energy that is looked at, so no onset is given. A clear window, in which it stays under 1 just above the plasmon, is looked for only where the plasmon lies under 5 eV.", "At 633 nm, depending on the polarisation, it reflects 52% across c and 58% along c, a contrast of 6 points.", "Between 0.5 and 5 eV, a small sphere of it in water absorbs with its most prominent peak at 3.28 eV, where its cross-section for each volume is 63 μm² per μm³ and ε is −2.2 + 5.2i for the polarisation that absorbs most. The sphere's plasmon needs ε₁ near −3.5 and a small ε₂.", "From 5.21 eV to 5.46 eV, ε₁ is negative for one polarisation and positive for another, and that is the widest of several such stretches. But to count as hyperbolic it has to be larger in size than ε₂ in both, and no such range is 0.05 eV wide. Within that stretch it comes nearest at 5.29 eV, where ε is 0.80 + 8.7i across c and −0.91 + 9.3i along c.", "The remaining notes are on the crystal's structure and ground state.", "The magnetic order is undecided, since the lowest states are too close to rank with confidence. DFT often gives a metal weak moments that the real one lacks, so this one's may not be real."]}, "run_times": {"this_property": ["r²SCAN single point with independent-particle optics (8 atoms, 484 k-points, 242-point k-mesh for the optics, 121 bands, k·p interpolation between the k-points, spin-polarised): 2.9 min on 4 vCPUs (AMD EPYC)."]}}